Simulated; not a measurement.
{"formula": "Pd4PtCu", "space_group": "P2/m", "property": "magnetic ordering temperature, exchange couplings and magnons", "method": {"name": "r²SCAN linear response, with a classical Monte Carlo", "program": "The DFT code and UppASD 6.0.2"}, "notes": ["The spins are turned slightly, with all the electrons free to relax, and the energy is mapped on E = −Σ J e·e over pairs of unit vectors, so a positive J favours parallel spins.", "The Curie–Weiss temperature is much rougher than an ordering temperature, and can have the wrong sign where couplings compete.", "A coupling's neighbours are the number of such pairs that an atom of its first site has, on average.", "An element's sites are numbered as they come in the structure.", "The values leave out spin–orbit coupling."], "caution": "Some of these results are doubtful; see the notes after them.", "values": {"curie_temperature_K": 111, "mean_field_temperature_K": 136, "curie_weiss_temperature_K": 135, "model_keeps_the_order": true, "magnon_bandwidth_meV": 284, "mean_spins_with_what_they_induce_μB": {"Pd2": 0.38, "Pt": 0.28}, "chief_couplings": [{"pair": "Pd2–Pt", "distance_Å": 2.71, "neighbours": 2, "J_meV": 5.08}, {"pair": "Pd2–Pt", "distance_Å": 4.7, "neighbours": 2, "J_meV": 0.74}, {"pair": "Pd2–Pd2", "distance_Å": 2.75, "neighbours": 2, "J_meV": 2.58}, {"pair": "Pd2–Pd2", "distance_Å": 2.79, "neighbours": 1, "J_meV": 1.46}, {"pair": "Pd2–Pd2", "distance_Å": 3.89, "neighbours": 1, "J_meV": 1.54}, {"pair": "Pd2–Pd2", "distance_Å": 3.92, "neighbours": 2, "J_meV": 0.87}, {"pair": "Pd2–Pd2", "distance_Å": 5.42, "neighbours": 2, "J_meV": 1.24}, {"pair": "Pd2–Pd2", "distance_Å": 5.48, "neighbours": 4, "J_meV": 1.15}, {"pair": "Pt–Pt", "distance_Å": 2.75, "neighbours": 2, "J_meV": 1.5}]}, "structure": {"cell": {"a": 4.74, "b": 2.747, "c": 6.676, "beta": 90.2}, "sites": [["Pd", "2m", 0.3347, 0, 0.3286], ["Pd", "2n", 0.1694, 0.5, 0.6716], ["Pt", "1a", 0, 0, 0], ["Cu", "1e", 0.5, 0.5, 0]], "relaxed_in": "r²SCAN", "starting_structure": "a calculated one from the Alexandria database"}, "ground_state": {"method": "r²SCAN", "program": "dft", "energy_above_hull_meV_per_atom": 13, "magnetic_order": "ferromagnetic", "kind_of_order_is_decided_in_this_method": false}, "notes_on_the_results": {"notes": ["No d or f shell in it has a moment of over 0.25 μB, so the model takes the atoms with the largest moments for its spins. Such moments needn't act as rigid spins, so its temperatures may be far off.", "In this calculation it is a metal. The moment on Pd1 (0.19 μB) counts as induced, and not as a spin. Induced moments are by Hirshfeld's partitioning.", "All of one atom's couplings add up to: Pd2 +37.3, Pt +29.8 meV. The model fades them out between 12 and 24 Å, and each sum is of the faded ones, though the chief couplings are given whole. Couplings that aren't listed change these sums markedly.", "In the model this order is stable against every small turn, so no spiral, canting or other order lies lower.", "Moments this small change their size as they turn, which the model leaves out, so the temperatures may be wrong by a factor of two or more.", "The magnons are from linear spin-wave theory without anisotropy, and the stiffness D of ħω = Dq² is 439 meV Å², the geometric mean of three principal values that run from 300 to 550. That is an exchange stiffness A of 2.1 pJ/m. But the long waves depend too much on distant couplings for that to be given as a value. The higher magnons would be broadened by the electrons' spin flips. The model holds these small moments at a fixed size, so its magnons may be far off.", "The response is on a k-mesh of 972 points, with a smearing of 0.1 eV.", "A metal's distant couplings converge slowly. In our test on 142 metals of up to 16 atoms, by the force theorem, a k-mesh 1.5 times as fine, with the couplings faded out by 36 Å, changed the mean-field temperature by a median 1%. It changed those stiffnesses and magnon speeds that we would give as values by a median 3%, and one in ten by over 14%, and it reversed the order's stability against small turns in 9 of the metals.", "The remaining notes are on the crystal's structure and ground state.", "The magnetic order is undecided, since the lowest states are too close to rank with confidence. DFT often gives a metal weak moments that the real one lacks, so this one's may not be real.", "Spin–orbit coupling takes the ground state's largest spin moment from 0.24 to 0.16 μB."]}, "run_times": {"this_property": ["r²SCAN single point (6 atoms, 168 k-points, spin-polarised, light settings): 7 s on 4 vCPUs (AMD EPYC).", "r²SCAN single point with exchange couplings (6 atoms, 972 k-points, spin-polarised): 7.0 min on 16 vCPUs (Intel Xeon).", "UppASD, classical Heisenberg Monte Carlo temperature scan with the model's ground state and spin waves (3 spins and 3,026 couplings per cell, supercells of some thousands of spins): 7.5 min on 4 vCPUs (Intel Xeon).", "Together these used 2.4 vCPU-hours."]}}